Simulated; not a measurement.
{"formula": "Y4Te7", "space_group": "P-42m", "property": "orbital make-up of the electronic states", "method": {"name": "r²SCAN+rVV10, with Löwdin's projections of the states", "program": "our DFT code", "known_error": "In our tests on 61 crystals, our DFT code and VASP agreed within 0.05 eV on a centre and 1 point on a share nine times in ten, but another choice of orbitals often changes a share by 10 to 60% of itself, and typically moves a centre by 0.1 eV, or by 0.3 for an early metal's d and 0.7 for a metal's p."}, "notes": ["Our DFT code projects the states on free atoms' orbitals, made orthogonal by Löwdin's method, and our own script averages over energy, so counts and shares are approximate.", "A shell's centre is the mean energy of the middle 80% of its filled states, over all its element's atoms, and its marks are the means around their 10% and 90% points. Its count includes its share of the bonds, so a formally empty shell has one too.", "Energies are from the Fermi level, and states are counted down to −17 eV. A shell may have gaps between its marks, so its centre is a mean and needn't be a level. Weight in a distant band can pull a mark far out, and the centre too.", "Densities of states are of both spins, and are converged to about 5%, except beside narrow peaks and in dips. Those at the Fermi level are averaged over about 0.1 eV, so beside a steep edge they take in its tail.", "The rest of the states lies in shells that aren't named, such as most elements' outer s, or in no orbital, as between the atoms. Most metals' empty p shells aren't projected on, so their neighbours' counts and shares take in part of that weight.", "The d shell of Y is wide enough to take in part of the neighbours' states, so its weight in the filled states and at the Fermi level can be too high.", "These states are calculated without spin–orbit coupling, which would split Te 5p."], "structure": {"cell": {"a": 6.096, "c": 8.865}, "sites": [["Y", "4n", 0.2457, 0.2457, 0.2702], ["Te", "1a", 0, 0, 0], ["Te", "2e", 0.5, 0, 0], ["Te", "4n", 0.2532, 0.2532, 0.6306]], "relaxed_in": "r²SCAN+rVV10", "starting_structure": "a calculated one, made by putting other elements into a structure from the Materials Project or the Crystallography Open Database and relaxing it with the learned potential PET-OMat"}, "values": {"filled_shells": {"Y 4d": {"electrons_per_atom": 2.0, "centre_eV": null, "lower_mark_eV": null, "upper_mark_eV": -1.5}, "Te 5s": {"electrons_per_atom": 1.7, "centre_eV": -11.83, "lower_mark_eV": -13.2, "upper_mark_eV": -9.4}, "Te 5p": {"electrons_per_atom": 4.5, "centre_eV": -3.48, "lower_mark_eV": -5.5, "upper_mark_eV": -1.7}}, "states_at_the_fermi_level_per_eV_per_atom": 0.13, "mean_states_per_eV_per_atom_in_ranges_from_the_fermi_level": {"−1.5 to 0 eV": 0.15, "−0.3 to 0 eV": 0.13, "0 to 0.3 eV": 0.15, "0 to 1.5 eV": 0.49}, "shares_at_the_fermi_level_percent": {"Y 4d": 47, "Te 5p": 44, "Te 5s": 3, "the rest": 6}, "states_at_the_fermi_level_per_eV_per_atom_of_its_element": {"Y 4d": 0.17, "Te 5s": 0.006, "Te 5p": 0.094}}, "ground_state": {"method": "r²SCAN+rVV10", "program": "our DFT code", "energy_above_hull_meV_per_atom": 38, "magnetic_order": "none"}, "notes_on_the_results": {"notes": ["Part of Y 4d lies far down, among the s bands, which pull its lower mark down to −10.1 eV, and can pull its centre too, which comes out at −3.73 eV, so neither is given as a value.", "Within 1.5 eV of the Fermi level the density of states, per eV and atom and averaged over about 0.1 eV, is highest (1.13) at the upper end of that range. Within 1.5 eV of the Fermi level it is lowest (0.076) at −0.70 eV."]}, "run_times": {"this_property": ["Our DFT code, r²SCAN+rVV10 single point with density of states (11 atoms, 144 k-points, 968-point k-mesh for the density of states): 55 s on 16 vCPUs (AMD EPYC)."]}}